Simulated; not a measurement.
{"formula": "Cu6TiGeSe8", "space_group": "F-43m", "property": "band gap", "method": {"name": "HSE06, without phonons or spin–orbit coupling", "program": "dft", "known_error": "In our tests HSE06 closed several narrow gaps, of up to 0.3 eV, and an optical one of 0.75 eV. A zero can also be false where the real crystal has a lower symmetry."}, "notes": ["The calculation keeps the crystal's symmetry, so it could miss a gap that needs orbitals or charges to order, or atoms to pair."], "caution": "The crystal's structure or ground state is in some doubt; see the notes after the results.", "structure": {"cell": {"a": 11.082}, "sites": [["Cu", "24f", 0.2499, 0, 0], ["Ti", "4c", 0.25, 0.25, 0.25], ["Ge", "4d", 0.75, 0.75, 0.75], ["Se", "16e", 0.1242, 0.1242, 0.1242], ["Se", "16e", 0.6237, 0.6237, 0.6237]], "relaxed_in": "r²SCAN", "starting_structure": "a calculated one, made by putting other elements into a structure from the Materials Project or the Crystallography Open Database and relaxing it with the learned potential PET-OMat"}, "values": {"band_gap_eV": 0.0}, "ground_state": {"method": "r²SCAN", "program": "dft", "energy_above_hull_meV_per_atom": 49, "band_gap_eV": 0.0, "magnetic_order": "none", "kind_of_order_is_decided_in_this_method": false}, "notes_on_the_results": {"notes": ["The remaining notes are on the crystal's structure and ground state.", "The magnetic order is undecided, since the lowest states are too close to rank with confidence."]}, "run_times": {"this_property": ["HSE06 single point with band energies (16 atoms, 4×4×4 k-mesh, bands at 2 k-points): 60 s on 16 vCPUs (AMD EPYC).", "HSE06 single point (16 atoms, 4×4×4 k-mesh): 31 s on 16 vCPUs (AMD EPYC).", "Together these used 24 vCPU-minutes."]}}